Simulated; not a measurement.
{"material": "amorphous In₉₃W₇ oxide", "family": "amorphous oxide semiconductors", "design": {"base": "In", "second": "W", "second_percent": 7, "third": null, "third_percent": 0, "fourth": null, "fourth_percent": 0}, "nominal_atomic_percent": {"In": 35.7, "O": 61.61, "W": 2.69}, "method": "One cell of this glass, which learned potentials quenched from the melt and DFT then relaxed. One cell's values scatter about the glass's. Springs kept the hot anions from pairing. So fast a quench leaves more disorder than a real glass has, and the composition may really crystallise or unmix. VASP then calculated the cells in r²SCAN+rVV10 at one k-point, without spin. A cell counts as relaxed if no force is over 0.15 eV/Å. A learned potential proposes how the ions follow a strain or a field, and directions in which it slides are pinned. That can leave one cell's modulus a fifth too high. The moduli are Voigt's averages, an upper bound. Neighbours are counted within 1.32 times the cation's usual distance to its three nearest anions, and their means are over the cations. The mean bond length averages each kind of bond's median. The formation energy is from the elements' crystals and molecules, whose runs had their own cutoff and k-meshes, with no correction. The electrons' responses are plain r²SCAN's. ε∞ is from our DFT code, by perturbation theory on a 3×3×3 mesh, with the cells as VASP had relaxed them. The ions' part of κ is VASP's, with Born charges from a finite field at one k-point. The spectrum is VASP's, of independent electrons on a 3×3×3 mesh, with the empty bands raised by HSE06's shift. Tauc's line is fitted where α is 30,000 to 200,000 per cm, and no gap is given where it ends well below the cells' lowest transitions. The index is at 633 nm, from our DFT code's ε∞, with that spectrum's dispersion.", "check_against_measurements": {"summary": "Against measurements on dense films and bulk glasses of oxides and oxynitrides, this method's mean error, and its root-mean-square error in a change, were: density 1% low and 5% (45 cases); Young's modulus 18% low and 21% (29 cases); index 1% high and 3% (34 cases); dielectric constant κ 3% low and 37% (76 cases); Tauc gap 13% low and 23% (31 cases, and 1 with no value). Over amorphous materials of all sorts, they were 1% high and 2% for 50 bond lengths, and 1% high and 13% for 53 coordination numbers. No formation energy or thermal conductivity was compared. Those cases had ε∞ from VASP's finite field at one k-point, so the index and κ with our DFT code's ε∞ haven't been compared with measurements.", "properties": {"density": {"bar": "met", "least_change_taken_as_resolved": "12%"}, "Young's modulus": {"bar": "missed, with an error in a change of 21% (23% among films), against a bar of 11% and 64% for predicting no change", "least_change_taken_as_resolved": "26%"}, "refractive index": {"bar": "missed, with an error in a change of 4.1% among films, against a bar of 3.5% and 19% for predicting no change", "least_change_taken_as_resolved": "7%"}, "dielectric constant κ": {"bar": "missed, with an error in a change of 37% (45% among films), against a bar of 15% and 90% for predicting no change", "least_change_taken_as_resolved": "57%"}, "mean bond length": {"bar": "missed, with an error in a change of 2.7% among films, against a bar of 2% and 22% for predicting no change", "least_change_taken_as_resolved": "4%"}, "mean coordination number": {"bar": "missed, with an error in a change of 13% (15% among films), against a bar of 10% and 69% for predicting no change", "least_change_taken_as_resolved": "17%"}}}, "atoms_in_the_cell": {"In": 36, "O": 63, "W": 3}, "density_g_per_cm3": 7.08, "youngs_modulus_gpa": 98.723, "mean_coordination": 5.718, "mean_bond_length_angstrom": 2.142, "formation_energy_ev_per_atom": -1.856, "static_dielectric_constant": 15.898, "refractive_index": 2.188, "bulk_modulus_gpa": 113.706, "shear_modulus_gpa": 36.421, "electronic_dielectric_constant": 4.523, "hse06_gap_between_levels_at_gamma_ev": 2.44, "failures": [], "structure_from_the_learned_potential": {"cubic_cell_side_angstrom": 11.038, "positions_angstrom": {"In": [[10.953, 1.255, 1.756], [8.276, 6.049, 8.575], [8.77, 9.586, 7.19], [9.049, 1.539, 5.138], [2.108, 6.477, 10.373], [8.668, 10.093, 2.174], [2.189, 0.445, 10.547], [10.537, 8.428, 10.228], [5.424, 7.529, 6.535], [4.766, 5.592, 3.741], [10.883, 7.017, 7.013], [1.435, 1.109, 6.465], [9.621, 4.249, 3.331], [5.063, 8.413, 10.042], [4.586, 2.214, 6.333], [7.496, 2.114, 8.62], [5.168, 0.417, 0.726], [4.748, 10.706, 8.113], [2.867, 3.557, 1.304], [10.472, 1.007, 9.309], [5.414, 8.561, 2.479], [2.763, 0.699, 3.028], [2.38, 8.826, 1.657], [2.018, 9.187, 8.128], [7.713, 10.208, 10.318], [1.494, 3.83, 4.285], [10.625, 4.055, 10.734], [2.794, 7.926, 4.768], [10.835, 7.019, 2.416], [2.801, 4.886, 7.018], [7.199, 4.654, 6.014], [5.919, 10.404, 5.044], [10.983, 9.732, 4.608], [10.291, 3.894, 7.072], [8.062, 2.283, 0.654], [8.129, 7.704, 4.44]], "O": [[5.582, 3.635, 5.201], [6.334, 5.983, 7.616], [7.088, 8.962, 6.138], [10.16, 5.061, 8.914], [4.431, 3.788, 7.802], [0.855, 5.238, 6.454], [9.156, 2.634, 9.881], [5.685, 3.969, 2.63], [8.911, 8.867, 0.391], [0.317, 5.348, 3.478], [3.127, 4.48, 3.146], [4.079, 8.6, 7.966], [4.023, 10.181, 2.315], [0.232, 2.172, 7.764], [0.685, 1.908, 10.782], [10.558, 3.087, 4.967], [1.578, 0.102, 4.678], [8.351, 2.911, 6.822], [9.007, 5.635, 6.54], [10.064, 10.99, 6.157], [6.492, 6.355, 4.829], [6.979, 1.122, 4.827], [1.289, 8.403, 3.437], [6.758, 4.074, 9.23], [4.556, 1.682, 3.79], [3.733, 6.215, 5.651], [5.323, 6.326, 10.181], [7.483, 4.359, 0.886], [1.518, 4.709, 0.208], [8.707, 0.084, 8.651], [6.436, 9.435, 8.859], [0.982, 7.5, 8.885], [7.734, 6.716, 10.445], [6.513, 6.851, 1.877], [9.188, 0.458, 0.682], [6.119, 9.525, 0.657], [0.794, 7.69, 0.706], [0.547, 10.197, 9.612], [3.301, 5.7, 8.841], [2.453, 0.218, 8.086], [6.681, 1.46, 2.097], [3.783, 7.289, 2.814], [4.041, 10.638, 10.131], [1.428, 10.75, 1.466], [9.843, 0.398, 3.409], [4.27, 0.164, 6.06], [6.733, 1.138, 10.484], [4.355, 3.86, 10.732], [9.742, 8.253, 5.727], [2.549, 2.925, 5.93], [9.843, 3.108, 1.577], [1.357, 8.497, 6.253], [5.875, 1.344, 7.723], [4.721, 8.698, 4.873], [7.919, 3.29, 4.026], [3.465, 1.575, 1.026], [3.28, 8.071, 10.982], [9.816, 5.86, 0.775], [1.479, 2.389, 2.695], [8.724, 6.162, 2.973], [9.386, 7.963, 8.445], [9.716, 8.625, 3.181], [7.084, 9.425, 3.422]], "W": [[6.159, 2.519, 3.543], [5.043, 4.756, 9.372], [7.922, 6.044, 1.05]]}}, "structure_relaxed_by_dft": {"cubic_cell_side_angstrom": 11.011, "positions_angstrom": {"In": [[10.933, 1.261, 1.752], [8.238, 6.045, 8.567], [8.722, 9.568, 7.188], [9.038, 1.537, 5.134], [2.118, 6.459, 10.342], [8.634, 10.092, 2.187], [2.2, 0.446, 10.52], [10.517, 8.405, 10.214], [5.387, 7.503, 6.511], [4.773, 5.578, 3.684], [10.859, 7.007, 7.01], [1.429, 1.106, 6.459], [9.594, 4.254, 3.331], [5.079, 8.371, 10.019], [4.574, 2.193, 6.296], [7.491, 2.105, 8.591], [5.168, 0.399, 0.734], [4.758, 10.683, 8.105], [2.866, 3.531, 1.29], [10.461, 1.016, 9.294], [5.393, 8.535, 2.481], [2.755, 0.696, 3.028], [2.378, 8.799, 1.65], [2.027, 9.167, 8.121], [7.718, 10.174, 10.304], [1.489, 3.841, 4.269], [10.599, 4.061, 10.712], [2.765, 7.891, 4.753], [10.798, 7.028, 2.41], [2.802, 4.859, 6.981], [7.166, 4.642, 6.007], [5.88, 10.38, 5.022], [10.957, 9.714, 4.612], [10.27, 3.898, 7.054], [8.044, 2.284, 0.649], [8.105, 7.687, 4.45]], "O": [[5.56, 3.628, 5.164], [6.294, 5.97, 7.612], [7.048, 8.937, 6.125], [10.13, 5.071, 8.894], [4.441, 3.765, 7.769], [0.855, 5.236, 6.432], [9.145, 2.644, 9.857], [5.652, 3.91, 2.573], [8.907, 8.837, 0.432], [0.315, 5.36, 3.468], [3.125, 4.471, 3.125], [4.08, 8.578, 7.949], [4.026, 10.161, 2.31], [0.241, 2.187, 7.753], [0.706, 1.92, 10.766], [10.536, 3.09, 4.957], [1.574, 0.101, 4.671], [8.335, 2.91, 6.796], [8.976, 5.634, 6.51], [10.05, 10.973, 6.164], [6.467, 6.335, 4.817], [6.965, 1.117, 4.836], [1.271, 8.398, 3.428], [6.77, 4.07, 9.192], [4.555, 1.638, 3.805], [3.717, 6.19, 5.614], [5.288, 6.286, 10.186], [7.469, 4.36, 0.855], [1.521, 4.694, 0.205], [8.693, 0.095, 8.638], [6.455, 9.403, 8.833], [0.982, 7.476, 8.86], [7.679, 6.755, 10.425], [6.441, 6.785, 1.908], [9.18, 0.458, 0.665], [6.13, 9.479, 0.663], [0.799, 7.66, 0.701], [0.542, 10.173, 9.593], [3.301, 5.681, 8.8], [2.451, 0.241, 8.101], [6.698, 1.399, 2.106], [3.74, 7.269, 2.776], [4.057, 10.605, 10.114], [1.425, 10.721, 1.461], [9.811, 0.418, 3.407], [4.238, 0.136, 6.063], [6.716, 1.136, 10.455], [4.346, 3.79, 10.674], [9.711, 8.245, 5.737], [2.541, 2.913, 5.904], [9.819, 3.108, 1.582], [1.353, 8.497, 6.243], [5.882, 1.333, 7.678], [4.693, 8.667, 4.834], [7.889, 3.288, 4.004], [3.47, 1.56, 1.027], [3.265, 8.082, 10.921], [9.778, 5.859, 0.764], [1.477, 2.39, 2.692], [8.685, 6.161, 2.966], [9.351, 7.954, 8.445], [9.678, 8.622, 3.193], [7.058, 9.411, 3.422]], "W": [[6.157, 2.492, 3.528], [5.036, 4.726, 9.336], [7.888, 6.051, 1.049]]}}, "run_times": ["melt and quench on the learned potential PET-MAD-S 1.6, 2 runs (102 atoms): 2,312 to 2,861 s each on 16 vCPUs (AMD EPYC, Intel Xeon).", "r²SCAN response to a field in our DFT code, 4 runs (98 to 102 atoms): 31 to 38 s each on one H100."]}